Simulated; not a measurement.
{"formula": "NaAsS2", "space_group": "P2_1/c", "property": "relaxed structure and ground state", "method": {"name": "r²SCAN0", "program": "dft", "in_general": "The crystal is relaxed with density functional theory in a plane-wave PAW code, using r²SCAN0, a hybrid of r²SCAN with a quarter of exact exchange, with spin. DFT starts from a learned potential's guess (PET-MAD or PET-OMat) where that lies near the starting structure, and from the starting structure too where the guess goes far. A few collinear magnetic orders are tried wherever a moment survives, and the relaxation keeps the starting symmetry unless such an order lowers it. All this is at 0 K, for perfectly ordered crystals, without zero-point energy, spin–orbit coupling, a Hubbard U or long-range dispersion forces. Here r²SCAN relaxes each crystal first and searches its magnetic orders. r²SCAN0 then relaxes it again on a coarser k-mesh, and its energy is corrected to the usual mesh by the change that r²SCAN shows between the two. In HSE06, where we tested it, that leaves an error of about 2 meV per atom in an insulator, and up to 20 in a metal. Where both functionals give a crystal no moments and a gap of over 0.15 eV, and r²SCAN shows that the coarser mesh displaces its structure, that is corrected in the same way.", "caveats": ["Here k is in the reciprocal axes of the conventional cell. r²SCAN0 is meant for wide gaps. In our tests, those that it put under 5 eV were 0.8 eV too wide on average."]}, "values": {"volume_Å3_per_atom": 23.46, "density_g_per_cm3": 2.87, "formation_energy_eV_per_atom": -0.73, "band_gap_eV": 2.89, "least_direct_gap_eV": 2.89, "magnetic_order": "none"}, "structure": {"cell": {"a": 5.868, "b": 11.473, "c": 5.578, "beta": 91.27}, "sites": [["Na", "4e", 0.0016, 0.1245, 0.2638], ["As", "4e", 0.4477, 0.144, 0.7576], ["S", "4e", 0.0807, 0.126, 0.7663], ["S", "4e", 0.4886, 0.6631, 0.1481]], "relaxed_in": "r²SCAN0", "starting_structure": "a measured one from the Crystallography Open Database", "before_relaxation": {"space_group": "P2_1/c", "cell": {"a": 5.859, "b": 11.291, "c": 5.569, "beta": 92.95}, "sites": [["Na", "4e", 0.0095, 0.1246, 0.2687], ["As", "4e", 0.4606, 0.1416, 0.7779], ["S", "4e", 0.0922, 0.1242, 0.7753], ["S", "4e", 0.4768, 0.6607, 0.1303]]}}, "measured": ["Measured at an unlisted temperature: a = 5.859 Å, b = 11.291 Å, c = 5.569 Å and β = 92.95° (Palazzi and Jaulmes, Acta Crystallographica B 33, 908, 1977; COD 2107325). The relaxed volume is 2.0% larger. In the measured cell, the relaxed fractional coordinates put every atom within 0.14 Å of its measured place."], "notes_on_the_results": {"notes": ["Relaxed NaAsS₂: space group P2_1/c, 16 atoms in the primitive cell, 23.46 Å³ per atom, 2.87 g/cm³", "Neighbours: Na has 6 S at 2.82 to 3.05 Å [NaS₆ octahedron, angles 73 to 110°]. As has 3 S (1 at 2.17, 1 at 2.30 and 1 at 2.31 Å) [AsS₃ trigonal pyramid]. S1 has 1 As at 2.17 Å and 4 Na at 2.82 to 2.92 Å. S2 has 2 As at 2.30 and 2.31 Å (107° apart) and 2 Na at 2.96 and 3.05 Å. The shortest Na–Na distance is 3.89 Å.", "DFT ends in this structure both from the starting structure and from a learned potential's guess. Those two relaxations were in r²SCAN, from whose result r²SCAN0 went on.", "Formation energy: −0.730 eV per atom, from bcc Na (space group Im-3m), grey As (space group R-3m) and orthorhombic S₈ (space group Fddd).", "Magnetism: no moments.", "r²SCAN had relaxed the crystal to 23.65 Å³ per atom.", "Band gap (r²SCAN0): 2.89 eV, direct, at the zone-boundary point k = (0.5, 0, 0). On this structure r²SCAN's gap is 1.61 eV, and direct. Here k is in the reciprocal axes of the conventional cell. r²SCAN0 is meant for wide gaps. In our tests, those that it put under 5 eV were 0.8 eV too wide on average."]}, "run_times": {"this_calculation": ["r²SCAN single point, 3 runs (16 atoms): from 13 s (16 k-points) to 28 s (24 k-points, spin-polarised) on 4 vCPUs (Intel Xeon), summing to 67 s.", "r²SCAN single point, 2 runs (16 atoms, 100 k-points): 8 to 10 s each on 16 vCPUs (Intel Xeon).", "r²SCAN relaxation (16 atoms, 24 k-points, 8 steps): 12 s on 16 vCPUs (Intel Xeon).", "r²SCAN relaxation (16 atoms, 16 k-points, 6 steps): 23 s on 4 vCPUs (Intel Xeon).", "r²SCAN0 relaxation (16 atoms, 16 k-points, 8 steps): 2.2 min on 16 vCPUs (Intel Xeon).", "r²SCAN single point with band energies (16 atoms, 24 k-points, bands at 77 k-points): 10 s on 16 vCPUs (Intel Xeon).", "r²SCAN single point with band energies (16 atoms, 24 k-points, bands at 5 k-points): 11 s on 4 vCPUs (Intel Xeon).", "r²SCAN0 single point with band energies (16 atoms, 24 k-points, bands at 1 k-point): 56 s on 16 vCPUs (Intel Xeon).", "Together these used 68 vCPU-minutes."]}}